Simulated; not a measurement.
{"formula": "NbV6Mo5", "space_group": "Cmmm", "property": "relaxed structure and formation energy", "method": {"name": "r²SCAN", "program": "dft", "known_error": "On alloys and other crystals with few anions or none in our tests, it missed measured formation enthalpies by 0.05 eV per atom and volumes by 1.5% on average. Its competing phases and elements may have used any of our builds. Put on one zero, their energies agreed within 0.13 meV per atom in nine of ten, but about one magnetic run in fifty ended in another state."}, "notes": ["A learned potential took the relaxation's first steps, and DFT finished it. No distortion of lower symmetry was looked for, except any that an order of spins or orbitals brings, so the crystal may be unstable against one.", "The hull is built from a list of measured and predicted phases of these elements, in the same method. Most of those were relaxed by a learned potential and then loosely by DFT, which in a few left the potential's cell as it was.", "In our tests the cohesive energies of 22 transition metals missed by 0.4 eV per atom on average, and a compound carries its elements' errors in proportion.", "The states at the Fermi level are averaged over about 0.1 eV.", "A label such as V1 counts that element's sites, in the structure's order.", "The formation energy is relative to bcc Nb, bcc V and bcc Mo.", "Our list of phases has no other structure of this formula, so none was compared."], "structure": {"cell": {"a": 4.347, "b": 13.021, "c": 6.144}, "sites": [["Nb", "2a", 0, 0, 0], ["V", "4l", 0, 0.5, 0.2541], ["V", "8n", 0, 0.1691, 0.2529], ["Mo", "2d", 0, 0, 0.5], ["Mo", "4i", 0, 0.3333, 0], ["Mo", "4j", 0, 0.3331, 0.5]], "relaxed_in": "r²SCAN", "before_relaxation": {"source": "a calculated one from the Alexandria database", "space_group": "Cmmm", "cell": {"a": 4.375, "b": 13.076, "c": 6.182}, "sites": [["Nb", "2a", 0, 0, 0], ["V", "4l", 0, 0.5, 0.2539], ["V", "8n", 0, 0.1688, 0.2528], ["Mo", "2d", 0, 0, 0.5], ["Mo", "4i", 0, 0.3332, 0], ["Mo", "4j", 0, 0.3331, 0.5]]}}, "values": {"formation_energy_eV_per_atom": -0.094, "energy_above_hull_meV_per_atom": 28, "cohesive_energy_eV_per_atom": 5.31, "band_gap_eV": 0.0, "states_at_fermi_level_per_eV_per_atom": 0.87, "unenhanced_sommerfeld_coefficient_mJ_per_K2_per_mol_of_atoms": 2.05, "density_g_per_cm3": 8.39, "volume_Å3_per_atom": 14.49, "magnetic_order": "none", "dimensions_of_bonding": 3, "is_polar": false, "nearest_neighbours_Å": {"V–Mo": 2.62, "Nb–V": 2.68}, "neighbours": {"Nb": "8 V (4 at 2.68 and 4 at 2.69 Å) and 6 Mo at 3.07 Å", "V1": "6 Mo (4 at 2.65 and 2 at 2.67 Å), 2 Nb at 2.68 Å and 6 V (1 at 3.02, 4 at 3.09 and 1 at 3.12 Å)", "V2": "7 Mo at 2.62 to 2.67 Å, 1 Nb at 2.69 Å and 6 V at 3.03 to 3.11 Å", "Mo1": "8 V (4 at 2.65 and 4 at 2.67 Å), 2 Nb at 3.07 Å and 4 Mo at 3.07 Å", "Mo2": "8 V (2 at 2.64 and 6 at 2.67 Å), 2 Nb at 3.07 Å and 4 Mo at 3.07 Å", "Mo3": "8 V (2 at 2.62 and 6 at 2.65 Å) and 6 Mo at 3.07 Å"}, "lowest_mixture_of_other_formulas": [{"formula": "VMo", "space_group": "Pm-3m", "share_of_atoms": 0.75, "formation_energy_eV_per_atom": -0.13, "structure_is_from": "OQMD"}, {"formula": "Nb2V3Mo", "space_group": "R-3m", "share_of_atoms": 0.25, "formation_energy_eV_per_atom": -0.1, "structure_is_from": "Alexandria"}], "energy_above_that_mixture_meV_per_atom": 28}, "notes_on_the_results": {"notes": ["The relaxed crystal is itself among the listed phases, one from Alexandria.", "No lower state came from starting with parallel or opposed spins."]}, "run_times": {"relaxation_and_ground_state": ["The learned potential PET-OMat, first guess at the structure, which DFT may not use (12 atoms): 8 s on 4 vCPUs (AMD EPYC).", "r²SCAN single point, 8 runs (12 atoms): from 12 s (192 k-points, light settings) to 39 s (192 k-points, spin-polarised, light settings) on 4 vCPUs (AMD EPYC), summing to 3.2 min.", "r²SCAN single point, 3 runs: from 9 s (12 atoms, 540 k-points) to 22 s (24 atoms, 96 k-points, spin-polarised, light settings) on 16 vCPUs (AMD EPYC), summing to 43 s.", "r²SCAN relaxation (12 atoms, 216 k-points, 4 steps): 10 s on 16 vCPUs (AMD EPYC).", "r²SCAN single point with band energies (12 atoms, 270 k-points, bands at 238 k-points): 23 s on 16 vCPUs (AMD EPYC).", "Together these used 34 vCPU-minutes."]}}